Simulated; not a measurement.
{"property": "capture of carriers at a defect's level", "host": "β-Si₃N₄", "formula": "Si3N4", "space_group": "P6_3/m", "defect": "Re on a site of Si", "symbol": "Re_Si", "level": "(-1/-2)", "method": "Every value is calculated by DFT, and not measured, in our plane-wave PAW DFT code. Each is under its method's name: the screened hybrid HSE06; DD-r²SCAN, which is r²SCAN with a share of 1/ε∞ = 0.248 of unscreened exact exchange; the middle-range hybrid HISS; or plain r²SCAN, whose gap is too narrow. The cell has 168 sites, on r²SCAN's lattice, with one mean-value k-point and smooth cutoffs centred on 480 eV (HSE06 and HISS) and 510 eV (DD-r²SCAN and r²SCAN). Each charge's start came from a search of many sites, shapes and spins in r²SCAN and HSE06. HSE06 relaxed those starts. To find two states that a downhill path joins, one charge's structure is then given the other charge and relaxed. Each method relaxed both states at those spins, and followed each along the line through the minima, with closed shells kept unpolarised. Lower electronic states were searched for at both minima's structures, and not at the other points. The points take a looser SCF tolerance than the default, which moved a test's energy by under 0.2 meV. Where the carrier leaves its orbital on the defect, the difference of the two curves is extended as a straight line. Levels have Kumagai and Oba's correction (Phys. Rev. B 89, 195205), and count from that method's own band edges. The ions beyond the cell are added, as a second vibration that a point charge displaces, to the relaxation energies, Huang–Rhys factors, light, barriers and cross-sections. Cross-sections follow Alkauskas, Yan and Van de Walle (Phys. Rev. B 90, 075202), on each method's anharmonic curves. All take HSE06's electron–phonon coupling with the bands within 26 meV of the edge, uncorrected for the cell's charge, and a point charge's Sommerfeld factor at HSE06's harmonic mean mass. That analysis is by our own code. There is no spin–orbit coupling, dispersion term, vibrational entropy or narrowing of the gap by vibrations.", "lab_check": {"result": "This kind missed most of the marks that were set before it was compared with measurements. Only its levels passed. The figures are HSE06's, mostly for Si, Ge and GaN, and no gate oxide or silicon nitride was checked.", "levels": "Passed in HSE06 and DD-r²SCAN, and missed in the other two. 55 of 57 were found, and missed by 0.13 eV on average (10% of the gap), and by up to 0.67. DD-r²SCAN's missed by 0.13, HISS's by 0.18 and r²SCAN's by 0.28. Differences within a host missed by 0.14 eV, which is 90% of their mean size, though those over 0.2 eV had the right sign in 93% of pairs. The only three in oxides (Ga₂O₃ and ZnO) were all about 0.4 eV too shallow (34 to 71% of their depth). HSE06's gaps of GaN and AlN are 8% too narrow, and the other hybrids' 5 to 16% too wide. Oxides' gaps may be further off.", "relaxation_energies": "Missed. 20 were too large by 0.17 eV on average (53% of the measured mean), as an offset and not a factor, and the other hybrids' were larger still. In GaN about 0.07 eV of that comes from how the measured ones are defined. Changes within a host were good to 28%, and those over 0.1 eV had the right sign in 96% of pairs. Ten phonon energies were 37% too low, largely as they leave out the ions beyond the cell.", "light": "Missed. All 16 energies were too low, by 0.45 eV on average (17%; DD-r²SCAN's missed by 12% and HISS's by 11%) and by up to 1.3 in ZnO, though changes over 0.2 eV within a host all had the right sign. Ten widths in GaN were within 11% on average, but their order was unreliable.", "cross_sections": "Missed badly. 30 of 44 got a value. The 16 that release under three times their relaxation energy were off by a median factor of 10, and by up to 10⁵. The other 14 were off by a median factor of about 6,000, and by up to 10¹⁰ or more, nearly all too low, as were all 7 at attractive centres.", "barriers": "Missed. The cross-sections' own had a value for only 11, which missed by 0.02 eV on average, or as much as their size. Of the 16 classical barriers on the curves, 8 were under 0.1 eV, and the rest were 0.12 to 2.3 eV. So a high barrier or a small cross-section here doesn't show that the real capture is slow."}, "known_error": "A random sample, of 69 levels of 25 defects, was repeated in HSE06 in a cell about twice as large, at one k-point. In gaps over 2 eV the levels moved by 0.3% of the gap on average, the relaxation energies by 1.5% of their mean and the barriers by 5% of theirs. In narrower gaps those were 1.3%, 7% and 27%, the last mostly in a few cases. Cross-sections typically moved under twofold, but at worst by over 10⁵ (in Ge). By the later, fuller set of those repeats, about one in nine distances between the minima, and one in seven Huang–Rhys factors, moved by 10% or more. Searching 26 crossings in all coordinates changed their barriers by about 20% of their mean, and lowered 5 by over 0.1 eV. In a small cell, VASP's HSE06 repeated 172 sums of the two relaxation energies to 0.3% of their mean in the wider gaps, and to 0.5% in the narrower. In one more it ended in another electronic state, and was 55% higher. A barrier that rests on an extended curve is rough. Searching 47 defects again, with three times the random moves, found a state that was over 0.1 eV lower at 5 of their 154 stable charges (3%), all in oxides.", "definitions": "Q is the mass-weighted distance along the straight line from the higher charge's minimum (x = 0) to the lower's (x = 1). A charge's relaxation energy is its energy at the other's structure above its own minimum. Its phonon energy is from the cell's curvature along Q about that minimum, and its Huang–Rhys factor counts the phonons in its relaxation. A barrier on the curves is the least classical energy at which the two states meet, with the carrier at its band's edge. Tunnelling or a crossing off the line can make a real activation energy far lower, and a repulsive centre's field adds to it. Marcus's is (released − λ)²/4λ, for the mean relaxation energy λ, where the two are within twofold. A capture is inverted if it releases more than the final charge's relaxation energy. Light's energies are vertical ones, between the level and that band's edge. They're given where they lie in the gap and both charges keep the carrier on the defect, and don't show that it glows. A width is at half height, for a Gaussian. It takes one vibration along the line for all those in the cell, and so is narrower than they would give wherever soft and stiff ones both take part. A cross-section is for direct capture by many phonons alone, into one final structure, and is the coefficient over √(3kT/m), with the density-of-states mass. It leaves out capture through excited or hydrogen-like states, other vibrations, Auger capture and light, so a real one can be far larger. The carrier is taken to be in its band, though many oxides trap holes by themselves. A host's atom between the sites, with an empty site beside it, has sometimes just swung aside by about 1 Å, with its bonds whole. A small v is a vacancy.", "notes_with_values_in_HSE06_unless_they_name_another_method": ["Some of these results are doubtful; see the notes after them."], "band_gap_eV": {"HSE06": 5.77, "DD-r²SCAN": 6.95, "HISS": 6.62, "r²SCAN": 4.99}, "level_above_valence_band_eV": {"HSE06": 2.62, "DD-r²SCAN": 3.03, "HISS": 2.97, "r²SCAN": 2.1}, "distance_between_the_minima_u½Å": {"HSE06": 2.28, "DD-r²SCAN": 2.38, "HISS": 2.27, "r²SCAN": 2.42}, "longest_move_of_an_atom_Å": {"HSE06": 0.15, "DD-r²SCAN": 0.16, "HISS": 0.15, "r²SCAN": 0.16}, "part_of_each_relaxation_energy_from_ions_beyond_the_cell_eV": 0.21, "states": [{"charge": -1, "net_spin_μB": 0, "structure_in_HSE06": "One N lies between the sites, with 1 Re at 1.65 Å, 4 Si at 2.63 to 3.03 Å and 7 N at 2.68 to 3.13 Å. One Re lies 0.75 Å from a 4-fold site of Si, with 4 N at 1.65 to 2.37 Å. A 3-fold site of N is empty, 2.01 Å from the N and 1.32 Å from the Re. Those two atoms are 1.65 Å apart. Only an atom's twelve nearest neighbours are counted, and others may be as near as the last.", "relaxation_energy_eV": {"HSE06": 0.87, "DD-r²SCAN": 0.92, "HISS": 0.93, "r²SCAN": 0.85}, "phonon_energy_meV": {"HSE06": 34, "DD-r²SCAN": 34, "HISS": 35, "r²SCAN": 32}, "Huang_Rhys_factor": {"HSE06": 21.0, "DD-r²SCAN": 23.0, "HISS": 22.0, "r²SCAN": 22.0}}, {"charge": -2, "net_spin_μB": 1, "structure_in_HSE06": "One N lies between the sites, with 1 Re at 1.65 Å, 5 Si at 2.63 to 3.17 Å and 6 N at 2.72 to 2.81 Å. One Re lies 0.77 Å from a 4-fold site of Si, with 4 N at 1.65 to 2.35 Å and 2 Si at 2.47 Å. A 3-fold site of N is empty, 1.97 Å from the N and 1.17 Å from the Re. Those two atoms are 1.65 Å apart. Only an atom's twelve nearest neighbours are counted, and others may be as near as the last.", "relaxation_energy_eV": {"HSE06": 0.83, "DD-r²SCAN": 0.88, "HISS": 0.88, "r²SCAN": 0.83}, "phonon_energy_meV": {"HSE06": 32, "DD-r²SCAN": 32, "HISS": 33, "r²SCAN": 30}, "Huang_Rhys_factor": {"HSE06": 21.0, "DD-r²SCAN": 23.0, "HISS": 22.0, "r²SCAN": 22.0}}], "electron_capture": {"reaction": "Re_Si(-1) + e⁻ → Re_Si(-2)", "centre": "repulsive", "energy_released_eV": {"HSE06": 3.15, "DD-r²SCAN": 3.92, "HISS": 3.66, "r²SCAN": 2.89}, "barrier_rests_on_an_extended_curve_in": "DD-r²SCAN", "barrier_on_the_curves_eV": {"HSE06": "not found, as too few points count", "DD-r²SCAN": "over 2.5", "HISS": "over 2.5"}, "Marcus's_barrier_eV": {"HSE06": 1.55, "DD-r²SCAN": "over 2.5", "HISS": 2.09, "r²SCAN": 1.25}, "emitted_light_eV": {"HSE06": 2.32, "DD-r²SCAN": 3.04, "HISS": 2.78, "r²SCAN": 2.06}, "its_width_at_0_K_eV": {"HSE06": 0.5, "DD-r²SCAN": 0.51, "HISS": 0.51, "r²SCAN": 0.49}, "absorbed_light_that_frees_the_carrier_eV": {"HSE06": 4.02, "DD-r²SCAN": 4.84, "HISS": 4.59, "r²SCAN": 3.74}, "direct_multiphonon_cross_section_at_300_K_cm²": {"DD-r²SCAN": "under 1e-24", "HISS": "under 1e-24", "r²SCAN": "under 1e-24"}, "in_HSE06": {"coupling_eV_per_u½Å": 0.0098, "coupling_taken_at": "Re_Si(-2)", "Sommerfeld_factor_at_300_K": 0.0019}}, "hole_capture": {"reaction": "Re_Si(-2) + h⁺ → Re_Si(-1)", "centre": "attractive", "energy_released_eV": {"HSE06": 2.62, "DD-r²SCAN": 3.03, "HISS": 2.97, "r²SCAN": 2.1}, "barrier_rests_on_an_extended_curve_in": "HSE06", "Marcus's_barrier_eV": {"HSE06": 0.92, "DD-r²SCAN": 1.25, "HISS": 1.17, "r²SCAN": 0.47}, "emitted_light_eV": {"HSE06": 1.75, "DD-r²SCAN": 2.11, "HISS": 2.04, "r²SCAN": 1.25}, "its_width_at_0_K_eV": {"HSE06": 0.51, "DD-r²SCAN": 0.52, "HISS": 0.53, "r²SCAN": 0.5}, "absorbed_light_that_frees_the_carrier_eV": {"HSE06": 3.45, "DD-r²SCAN": 3.91, "HISS": 3.85, "r²SCAN": 2.93}, "doubts_on_the_cross_section": "An attractive centre often captures much faster through its hydrogen-like states.", "direct_multiphonon_cross_section_at_300_K_cm²": {"HSE06": 9.7e-21, "DD-r²SCAN": 6.1e-23, "HISS": 2.4e-22, "r²SCAN": 4.8e-18}, "its_range_among_the_hybrids_in_decades": 2.2, "in_HSE06": {"coupling_eV_per_u½Å": 0.0086, "coupling_taken_at": "Re_Si(-1)", "Sommerfeld_factor_at_300_K": 41.0, "coefficient_at_300_K_cm³_per_s": 1.1e-13, "cross_section_cm²": {"150 K": 4.1e-21, "450 K": 3.4e-20}, "its_activation_energy_near_300_K_eV": 0.06}}, "agreement_between_methods": {"the_level_lies": {"in the gap's lower half": "HSE06, DD-r²SCAN, HISS and r²SCAN"}, "the_lower_barrier_on_the_curves_is": {"the hole's": "DD-r²SCAN, HISS and r²SCAN"}, "the_electron's_capture_is": {"inverted": "HSE06, DD-r²SCAN, HISS and r²SCAN"}, "the_hole's_capture_is": {"inverted": "HSE06, DD-r²SCAN, HISS and r²SCAN"}, "range_of_λ_among_the_hybrids_as_percent_of_its_mean": 6}, "atoms_in_HSE06": {"orbital_that_takes_the_carrier": "By Löwdin's projections at x = 0.5 and one k-point, which can make like atoms differ, it has 57% on Re1 (mostly d), 9% on N3 (mostly p), 9% on N2 (mostly p), 6% on Si2 (mostly p) and 6% on Si1 (mostly p), and 1% on the half of the atoms that is furthest from the defect.", "bonds_and_near_distances_that_change_most_Å_from_-1_to_-2": ["N2–Re1 1.979 → 2.107", "Re1–N3 1.980 → 2.106", "Si2–Re1 2.576 → 2.473", "Si1–Re1 2.576 → 2.475", "N2–Si3 1.740 → 1.690", "Si4–N3 1.739 → 1.689"], "columns": "atom | place at x = 0, in Å from the defect's middle | move to x = 1, in Å | moments at x = 0 and 1, in μB | Bader charges likewise", "nearest_atoms": ["N1 | -0.78 0.84 0.00 | 0.03 -0.03 0.00 | 0.00 -0.08 | -0.81 -0.85", "Re1 | 0.72 0.15 0.00 | -0.03 -0.14 0.00 | 0.00 0.76 | 1.56 1.39", "Si1 | -0.66 -1.43 1.50 | 0.01 -0.01 0.01 | 0.00 0.02 | 2.42 2.30", "Si2 | -0.66 -1.43 -1.50 | 0.01 -0.01 -0.01 | 0.00 0.02 | 2.42 2.30", "N2 | 1.44 1.01 -1.63 | 0.08 0.05 0.01 | 0.00 0.07 | -2.07 -2.18", "N3 | 1.44 1.01 1.63 | 0.08 0.05 -0.01 | 0.00 0.07 | -2.07 -2.18"]}, "curves_in_HSE06": {"columns": "x | Q in u½Å | the cell's energy in eV above its own minimum, of Re_Si(-1) | of Re_Si(-2). Brackets mark a point that the curve leaves out, as one charge's electrons are changing their state there or before it, and a dash one that wasn't obtained.", "points": ["-1.81 | -4.12 | 2.600 | (4.625)", "-1.34 | -3.06 | 1.406 | 3.243", "-0.89 | -2.03 | 0.610 | 2.159", "-0.45 | -1.02 | 0.148 | 1.287", "0.00 | 0.00 | 0.000 | 0.625", "0.25 | 0.57 | 0.044 | 0.354", "0.50 | 1.14 | 0.174 | 0.158", "0.75 | 1.71 | 0.383 | 0.039", "1.00 | 2.28 | 0.667 | 0.000", "1.47 | 3.35 | 1.385 | 0.138", "1.98 | 4.51 | 2.396 | 0.594", "2.52 | 5.73 | (3.616) | 1.391", "3.09 | 7.04 | (4.984) | 2.589"]}, "host_crystal": {"primitive_cell_Å": ["0.0000 0.0000 -2.9061", "3.8027 -6.5865 0.0000", "-7.6055 0.0000 0.0000"], "supercell_matrix": [[0, 2, 1], [0, 1, -1], [-4, -1, 0]], "nearest_image_Å": 13.2, "means_over_directions_in_r²SCAN": {"optical_permittivity": 4.02, "static_permittivity": 7.75, "mean_longitudinal_optical_phonon_meV": 130}, "masses_of_one_band_and_valley_in_HSE06": {"electron": {"density_of_states": 0.71, "harmonic_mean": 0.47}, "hole": {"density_of_states": 1.0, "harmonic_mean": 0.96}}}, "notes_on_the_results": {"notes_with_values_in_HSE06_unless_they_name_another_method": ["This Re_Si(-1) lies 2.30 eV above the lowest that was found at that charge, and so is metastable. The level between the two charges' lowest states is at 4.92 eV from the valence band's edge.", "Re_Si(-2) is never the lowest charge (a negative U), by at least 0.59 eV: -1 and -3 are equal at 4.32 eV from the valence band's edge."]}, "run_times": ["HSE06 relaxation and search for lower electronic states in our DFT code, 4 runs (168 atoms): 17 to 41 s each on one H200.", "HSE06 in our DFT code: both charges' relaxations, the points of both curves, and the searches for lower electronic states (168 atoms): 121 s on one H200.", "HSE06 relaxation of the perfect supercell, and band edges in the primitive cell, in our DFT code (168 atoms): 27 s on one H200.", "HSE06 electron–phonon couplings with the band edges in our DFT code (168 atoms): 87 s on one H200.", "DD-r²SCAN in our DFT code: both charges' relaxations, the points of both curves, and the searches for lower electronic states (168 atoms): 178 s on one H200.", "DD-r²SCAN relaxation of the perfect supercell, and band edges in the primitive cell, in our DFT code (168 atoms): 17 s on one H200.", "HISS in our DFT code: both charges' relaxations, the points of both curves, and the searches for lower electronic states (168 atoms): 197 s on one H200.", "HISS relaxation of the perfect supercell, and band edges in the primitive cell, in our DFT code (168 atoms): 37 s on one H200.", "r²SCAN in our DFT code: both charges' relaxations, the points of both curves, and the searches for lower electronic states (168 atoms): 616 s on 32 vCPUs (AMD EPYC).", "r²SCAN relaxation of the perfect supercell, and band edges in the primitive cell, in our DFT code (168 atoms): 12 s on 32 vCPUs (AMD EPYC)."]}